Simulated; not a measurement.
{"formula": "Pd6Cu5Te", "space_group": "Immm", "property": "relaxed structure and formation energy", "method": {"name": "r²SCAN", "program": "dft", "known_error": "On alloys and other crystals with few anions or none in our tests, it missed measured formation enthalpies by 0.05 eV per atom and volumes by 1.5% on average. Its competing phases and elements may have used any of our builds. Put on one zero, their energies agreed within 0.13 meV per atom in nine of ten, but about one magnetic run in fifty ended in another state."}, "notes": ["A learned potential took the relaxation's first steps, and DFT finished it. No distortion of lower symmetry was looked for, except any that an order of spins or orbitals brings, so the crystal may be unstable against one.", "The values with spin–orbit coupling rest on a further run, with no atom moved. All the others leave it out.", "The hull is built from a list of measured and predicted phases of these elements, in the same method. Most of those were relaxed by a learned potential and then loosely by DFT, which in a few left the potential's cell as it was.", "In our tests the cohesive energies of 22 transition metals missed by 0.4 eV per atom on average, and a compound carries its elements' errors in proportion.", "The states at the Fermi level are averaged over about 0.1 eV.", "A label such as Pd1 counts that element's sites, in the structure's order.", "The formation energy is relative to fcc Pd (ferromagnetic in r²SCAN, unlike the real metal; the moments lower that metal by about 10 meV per Pd atom), fcc Cu and trigonal Te.", "Our list of phases has no other structure of this formula, so none was compared."], "structure": {"cell": {"a": 4.062, "b": 6.839, "c": 12.179}, "sites": [["Pd", "4g", 0, 0.2351, 0], ["Pd", "8l", 0, 0.2534, 0.3329], ["Cu", "2b", 0, 0.5, 0.5], ["Cu", "4i", 0, 0, 0.1707], ["Cu", "4j", 0.5, 0, 0.3233], ["Te", "2c", 0.5, 0.5, 0]], "relaxed_in": "r²SCAN", "before_relaxation": {"source": "a calculated one from the Alexandria database", "space_group": "Immm", "cell": {"a": 4.079, "b": 7.025, "c": 12.226}, "sites": [["Pd", "4g", 0, 0.2374, 0], ["Pd", "8l", 0, 0.2521, 0.333], ["Cu", "2b", 0, 0.5, 0.5], ["Cu", "4i", 0, 0, 0.17], ["Cu", "4j", 0.5, 0, 0.3226], ["Te", "2c", 0.5, 0.5, 0]]}}, "values": {"formation_energy_eV_per_atom": -0.157, "energy_above_hull_meV_per_atom": 23, "cohesive_energy_eV_per_atom": 4.02, "band_gap_eV": 0.0, "states_at_fermi_level_per_eV_per_atom": 0.32, "unenhanced_sommerfeld_coefficient_mJ_per_K2_per_mol_of_atoms": 0.75, "density_g_per_cm3": 10.64, "volume_Å3_per_atom": 14.1, "magnetic_order": "none", "formation_energy_with_spin_orbit_eV_per_atom": -0.153, "band_gap_with_spin_orbit_eV": 0.0, "states_at_fermi_level_with_spin_orbit_per_eV_per_atom": 0.32, "dimensions_of_bonding": 3, "is_polar": false, "nearest_neighbours_Å": {"Pd–Cu": 2.54, "Pd–Te": 2.67}, "neighbours": {"Pd1": "6 Cu (2 at 2.59, 2 at 2.63 and 2 at 2.81 Å), 2 Te at 2.72 Å and 4 Pd at 2.88 Å", "Pd2": "7 Cu at 2.54 to 2.67 Å, 1 Te at 2.67 Å and 4 Pd (2 at 2.86 and 2 at 2.88 Å)", "Cu1": "8 Pd (4 at 2.59 and 4 at 2.64 Å) and 4 Cu at 2.91 Å [cuboctahedron]", "Cu2": "8 Pd (4 at 2.63 and 4 at 2.64 Å) and 4 Cu (2 at 2.75 and 2 at 2.91 Å) [cuboctahedron]", "Cu3": "8 Pd (2 at 2.54, 4 at 2.67 and 2 at 2.81 Å), 2 Cu at 2.75 Å and 2 Te at 2.96 Å", "Te": "8 Pd (4 at 2.67 and 4 at 2.72 Å) and 4 Cu at 2.96 Å"}, "lowest_mixture_of_other_formulas": [{"formula": "PdCu", "space_group": "Pm-3m", "share_of_atoms": 0.5, "formation_energy_eV_per_atom": -0.124, "structure_is_from": "the Materials Project"}, {"formula": "Pd3Cu4", "space_group": "R-3", "share_of_atoms": 0.292, "formation_energy_eV_per_atom": -0.121, "structure_is_from": "Alexandria"}, {"formula": "Pd3Te2", "space_group": "R32", "share_of_atoms": 0.208, "formation_energy_eV_per_atom": -0.398, "structure_is_from": "OQMD"}], "energy_above_that_mixture_meV_per_atom": 23}, "notes_on_the_results": {"notes": ["The relaxed crystal is itself among the listed phases, one from Alexandria.", "No lower state came from starting with parallel spins."]}, "run_times": {"relaxation_and_ground_state": ["The learned potential PET-MAD, first guess at the structure, which DFT may not use (12 atoms): 10 s on 4 vCPUs (AMD EPYC).", "r²SCAN single point, 5 runs (12 atoms): from 18 s (48 k-points, spin-polarised) to 42 s (480 k-points) on 4 vCPUs (AMD EPYC), summing to 2.2 min.", "r²SCAN relaxation (12 atoms, 243 k-points, 6 steps): 14 s on 16 vCPUs (AMD EPYC).", "r²SCAN single point with band energies (12 atoms, 300 k-points, bands at 233 k-points): 20 s on 16 vCPUs (AMD EPYC).", "r²SCAN single point with density of states (12 atoms, 135 k-points, 1,080-point k-mesh for the density of states): 13 s on 16 vCPUs (AMD EPYC).", "r²SCAN+SOC single point with density of states (12 atoms, 135 k-points, 1,080-point k-mesh for the density of states): 48 s on 16 vCPUs (AMD EPYC).", "Together these used 35 vCPU-minutes."]}}